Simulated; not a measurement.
{"formula": "CrRuO4", "space_group": "I4_1md", "property": "Bader charges", "method": {"name": "r²SCAN+U (U = 1 eV on Cr), with Bader's analysis of the density", "program": "our DFT code", "known_error": "In our tests on over 100 crystals, our DFT code's and VASP's mean charges of an element differed by 0.01 e in the median, and by about 0.3 e at most, in perchlorates, where our DFT code's match a calculation with all the electrons."}, "notes": ["A Bader charge is not an oxidation state: in a salt it's usually smaller, and in an alloy it also counts how the atoms share the space.", "Our own script averages the atoms' charges, and gives any maximum of the density on a bond between two like atoms of a non-metal or metalloid to those atoms.", "Electrons between the atoms, as in an electride, count as an atom's unless the density has a maximum there.", "The remaining notes are on the crystal's structure and ground state.", "r²SCAN+U can choose the wrong magnetic order, or give one to a crystal that really has none."], "caution": "The crystal's structure or ground state is in some doubt; see the notes after the results.", "values": {"mean_charges_e": {"Cr": 1.97, "Ru": 2.11, "O": -1.02}, "mean_basin_volumes_Å3": {"Cr": 7.4, "Ru": 9.9, "O": 11.1}}, "structure": {"cell": {"a": 6.441, "c": 5.934}, "sites": [["Cr", "4a", 0, 0, 0], ["Ru", "4a", 0, 0, 0.4889], ["O", "8b", 0, 0.1996, 0.2519], ["O", "8b", 0, 0.1925, 0.7469]], "relaxed_in": "r²SCAN+U (U = 1 eV on Cr)", "starting_structure": "a calculated one from the Alexandria database"}, "ground_state": {"method": "r²SCAN+U", "program": "our DFT code", "energy_above_hull_meV_per_atom": 0, "magnetic_order": "ferrimagnetic"}, "notes_on_the_results": {"notes": ["The remaining notes are on the crystal's structure and ground state.", "The crystal comes out as a metal with its U, which suits insulators: a U favours moments, and an order of charges or orbitals that would open a gap can be missed.", "The ground state leaves out spin–orbit coupling, which is strong on Ru, and can change or remove the moments, and with them the order and any gap."]}, "run_times": {"this_property": ["Our DFT code, r²SCAN+U single point with Bader charges (12 atoms, 9×9×9 k-mesh, spin-polarised): 28 s on 16 vCPUs (AMD EPYC)."]}}